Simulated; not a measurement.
{"formula": "Sc2Zn3Al", "space_group": "P6_3/mmc", "property": "orbital make-up of the electronic states", "method": {"name": "r²SCAN, with Löwdin's projections of the states", "program": "our DFT code", "known_error": "In our tests on 61 crystals, our DFT code and VASP agreed within 0.05 eV on a centre and 1 point on a share nine times in ten, but another choice of orbitals often changes a share by 10 to 60% of itself, and typically moves a centre by 0.1 eV, or by 0.3 for an early metal's d and 0.7 for a metal's p."}, "notes": ["Our DFT code projects the states on free atoms' orbitals, made orthogonal by Löwdin's method, and our own script averages over energy, so counts and shares are approximate.", "A shell's centre is the mean energy of the middle 80% of its filled states, over all its element's atoms, and its marks are the means around their 10% and 90% points. Its count includes its share of the bonds, so a formally empty shell has one too.", "In our tests against measurement (in arXiv:1505.05245 and arXiv:2007.11150), r²SCAN put the d states of Zn and Cd 1.6 to 3.2 eV too high.", "Energies are from the Fermi level, and states are counted down to −17 eV. A shell may have gaps between its marks, so its centre is a mean and needn't be a level. Weight in a distant band can pull a mark far out, and the centre too.", "Densities of states are of both spins, and are converged to about 5%, except beside narrow peaks and in dips. Those at the Fermi level are averaged over about 0.1 eV, so beside a steep edge they take in its tail.", "The rest of the states lies in shells that aren't named, such as most elements' outer s, or in no orbital, as between the atoms. Most metals' empty p shells aren't projected on, so their neighbours' counts and shares take in part of that weight.", "The d shell of Sc is wide enough to take in part of the neighbours' states, so its weight in the filled states and at the Fermi level can be too high."], "caution": "The crystal's structure or ground state is in some doubt; see the notes after the results.", "values": {"filled_shells": {"Sc 3d": {"electrons_per_atom": 2.1, "centre_eV": -1.51, "lower_mark_eV": -5.2, "upper_mark_eV": -0.1}, "Zn 3d": {"electrons_per_atom": 9.9, "centre_eV": -7.54, "lower_mark_eV": -8.0, "upper_mark_eV": -7.2}, "Al 3p": {"electrons_per_atom": 3.3, "centre_eV": -3.03, "lower_mark_eV": -7.2, "upper_mark_eV": -0.9}}, "states_at_the_fermi_level_per_eV_per_atom": 0.67, "mean_states_per_eV_per_atom_in_ranges_from_the_fermi_level": {"−1.5 to 0 eV": 0.51, "−0.3 to 0 eV": 0.65, "0 to 0.3 eV": 0.73, "0 to 1.5 eV": 0.6}, "shares_at_the_fermi_level_percent": {"Sc 3d": 70, "Al 3p": 6, "Zn 3d": 1, "the rest": 22}, "states_at_the_fermi_level_per_eV_per_atom_of_its_element": {"Sc 3d": 1.42, "Zn 3d": 0.016, "Al 3p": 0.26}}, "structure": {"cell": {"a": 5.264, "c": 8.417}, "sites": [["Sc", "4f", "1/3", "2/3", 0.0624], ["Zn", "6h", 0.8268, 0.6536, 0.25], ["Al", "2a", 0, 0, 0]], "relaxed_in": "r²SCAN", "starting_structure": "a guess, made by putting other elements into another crystal's structure, and relaxing or resizing it with learned potentials"}, "ground_state": {"method": "r²SCAN", "program": "our DFT code", "energy_above_hull_meV_per_atom": 9, "magnetic_order": "ferromagnetic", "kind_of_order_is_decided_in_this_method": false}, "notes_on_the_results": {"notes": ["Within 1.5 eV of the Fermi level the density of states, per eV and atom and averaged over about 0.1 eV, is highest (0.94) at +0.45 eV. It stays above half of that from −0.38 to +1.03 eV. Within 1.5 eV of the Fermi level it is lowest (0.21) at +1.35 eV.", "The remaining notes are on the crystal's structure and ground state.", "Learned potentials relaxed some other structures of this formula and put them higher, and DFT didn't calculate them, so one may still be lower.", "The magnetic order is undecided, since the lowest states are too close to rank with confidence. DFT often gives a metal weak moments that the real one lacks, so this one's may not be real."]}, "run_times": {"this_property": ["Our DFT code, r²SCAN single point with density of states, 4 runs (12 atoms, 1,800-point k-mesh for the density of states, spin-polarised): from 36 s (320 k-points) to 54 s (1,008 k-points) on 16 vCPUs (AMD EPYC), summing to 3.0 min."]}}